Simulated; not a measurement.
{"material": "Fd-3m YRh₂(100) on Fd-3m Bi₂Ru₂O₇(100)", "family": "joints between two conductors", "design": {"substrate": "Bi2Ru2O7", "film": "YRh2", "fit": 1}, "method": "One abrupt interface between two stoichiometric slabs in vacuum, at 0 K, with the film strained to the substrate. Indices are on the axes of each space group's standard setting. Each crystal was relaxed beforehand in r²SCAN+rVV10 in VASP. The learned potential PET-MAD ranked its faces and endings, and with D3 chose the arrangement, and but for magnetic metals and some other magnets set the film's thinning and inner displacements and each slab's far face, which DFT holds as they are. r²SCAN+rVV10 in our DFT code (PAW, 480 eV, dipole correction) relaxed up to 6 Å on each side of the interface, and the same atoms of each slab alone, for up to three pairs of endings. The values are those of the pair with the highest work of separation less the cost of its two cuts, which is the potential's less what the bare slabs gain in DFT.", "check_against_measurements": {"summary": "The works were compared with published values for 30 pairs. The 6 pairs of solid elements, whose values rest on estimated surface energies, were 0.27 J/m² off (root mean square), but the 24 of a metal on a carbide, nitride or boride, mostly measured as liquid drops and then raised by 28% (the median by which the solid metals' calculated surface energies exceed their liquids' measured surface tensions), were 1.3 J/m² too high on average, and their differences hardly beat predicting none (1.15 against 1.26 J/m²). The work functions of 41 faces, nearly all of elements, were 0.31 eV off, and 0.11 eV too low on average. Works between other compounds, and the distance, are unchecked. About a fifth of the library was added after this comparison: most of its magnets, ordered alloys and semimetals, every crystal of over 24 atoms, and those with Pr, Nd or a noble gas.", "properties": {"work of separation": {"bar": "missed, with an error in a change of 1.18 J/m², against a bar of 0.45 and 1.44 for predicting no change", "least_change_taken_as_resolved": "1.45 J/m²"}, "contact potential": {"bar": "missed, with an error in a change of 0.41 eV, against a bar of 0.30 and 0.82 for predicting no change", "least_change_taken_as_resolved": "0.45 eV"}}}, "warnings": ["Nothing tests how far the two crystals would react in time, or whether this interface could be grown. Other faces, endings or oxygen contents can give very different values."], "caution": "Some of these results are doubtful; see the notes after them.", "substrate": {"formula": "Bi2Ru2O7", "space_group": "Fd-3m", "lattice_lengths_A": [10.266, 10.266, 10.266], "face": "(100)", "cells_in_the_ending": 1, "outer_planes_before_relaxing": "BiRu, O at 0.8 Å, O₅ at 1.3 Å, O at 1.8 Å (the cut goes through a plane of Bi₂Ru₂, and leaves it partly filled, with BiRu)", "on_the_relaxed_bare_face": "each element's outermost atom lies at a depth of 0.0 Å for O, 1.4 Å for Bi and 1.5 Å for Ru", "bare_work_function_eV": 4.87}, "film": {"formula": "YRh2", "space_group": "Fd-3m", "lattice_lengths_A": [7.482, 7.482, 7.482], "face": "(100)", "cells_in_the_ending": 1, "outer_planes_before_relaxing": "Y, Rh₂ at 0.9 Å, Y at 1.9 Å, Rh₂ at 2.8 Å", "on_the_relaxed_bare_face": "each element's outermost atom lies at a depth of 0.0 Å for Y and 0.9 Å for Rh", "note": "The lattice lengths are the unstrained crystal's, and the bare levels the strained film's.", "bare_work_function_eV": 3.1}, "fit": "2 cells of YRh₂(100) on 1 of Bi₂Ru₂O₇(100), with [010] along [011], in 52.7 Å² and 97 atoms; the film is strained by −3.0% and −3.0% in the plane and +3.8% along its normal", "values": {"work_of_separation_J_per_m2": 4.21, "shortest_distance_across_A": 2.12, "contact_potential_eV": -1.78}, "standard_errors": {}, "definitions": {"work_of_separation_J_per_m2": "The energy to part the interface into two relaxed slabs, with the film still strained.", "shortest_distance_across_A": "The shortest distance between an atom of the substrate and one of the film.", "contact_potential_eV": "The film's work function less the substrate's, on the bare faces that join."}, "search": ["the learned potential PET-MAD, with D3's dispersion, relaxed 32 placings of 3 pairs of endings, and has a work of separation of 4.22 J/m² for this one", "Bi₂Ru₂O₇ ends, before relaxing and in one cell of its face, in BiRu, O at 0.8 Å, O₅ at 1.3 Å, O at 1.8 Å (the cut goes through a plane of Bi₂Ru₂, and leaves it partly filled, with BiRu)", "YRh₂ ends, before relaxing and in one cell of its face, in Y, Rh₂ at 0.9 Å, Y at 1.9 Å, Rh₂ at 2.8 Å"], "other_endings": ["in the same DFT with YRh₂ ending in Rh, Y at 0.9 Å, Rh₂ at 1.9 Å, Y at 2.8 Å (the cut goes through a plane of Rh₂, and leaves it partly filled, with Rh), which ranks 0.83 J/m² behind: contact potential −1.21 eV and work of separation 3.57 J/m², with a bare work function of 3.66 eV for YRh₂ and Rh–O nearest across (its joined cell's furthest atom, of Y, moved 2.22 Å; less sure, for a rearranged joined cell, a rearranged bare slab and the start of a reaction or of mixing)"], "bonding": "shortest distance across 2.12 Å (Y–O, the film's atom first); contacts within 1.17 times their covalent radii and 0.7 Å of both atoms' shortest: Y–O 15.2 per nm² at 2.12–2.44 Å, Rh–Ru 3.8 per nm² at 2.42–2.44 Å, Rh–Bi 3.8 per nm² at 2.64–2.65 Å", "structure": {"cell_A": [[7.259, 0.0, 0.0], [0.0, 7.259, 0.0], [0.0, 0.0, 40.32]], "symbols": "Bi Ru O O O O O O O Bi Bi Ru Ru O O O O O O O Bi Bi Ru Ru O O O O O O O Bi Bi Ru Ru O O O O O O O Bi Bi Ru Ru O O O O O O O Bi Ru Rh Rh Y Rh Rh Y Rh Rh Y Rh Rh Y Rh Rh Y Rh Rh Y Rh Rh Y Rh Rh Y Rh Rh Y Rh Rh Y Rh Rh Y Rh Rh Y Rh Rh Y Rh Rh Y", "substrate_atoms": 55, "positions_from_the_learned_potential_A": [[3.63, 1.24, 7.13], [7.26, 5.7, 7.35], [0.0, 3.84, 7.72], [3.63, 3.27, 7.62], [1.57, 5.96, 8.19], [5.62, 1.46, 8.16], [1.64, 1.47, 8.16], [5.68, 5.96, 8.18], [3.63, 0.12, 8.94], [1.82, 3.44, 9.08], [5.44, 3.44, 9.07], [5.44, 0.01, 9.59], [1.82, 0.02, 9.59], [0.0, 7.24, 10.34], [0.0, 3.59, 10.52], [2.11, 1.55, 10.78], [5.12, 5.89, 10.88], [2.14, 5.89, 10.88], [5.15, 1.55, 10.78], [3.63, 3.64, 11.44], [0.0, 5.42, 11.96], [0.0, 1.89, 12.0], [3.63, 1.87, 12.05], [3.63, 5.42, 12.04], [3.63, -0.0, 12.85], [0.0, -0.0, 13.32], [5.11, 2.15, 13.32], [2.15, 5.11, 13.32], [5.11, 5.11, 13.32], [2.15, 2.15, 13.32], [-0.0, 3.63, 13.79], [5.37, 7.25, 14.44], [1.8, 7.2, 14.55], [1.78, 3.62, 14.59], [5.49, 3.62, 14.6], [3.63, 3.63, 15.48], [3.64, 7.23, 15.9], [5.75, 5.07, 15.96], [1.49, 2.13, 15.89], [5.79, 2.16, 15.9], [1.5, 5.1, 15.93], [0.03, 7.22, 16.49], [3.6, 1.89, 17.02], [3.66, 5.32, 17.01], [0.01, 5.45, 17.22], [7.26, 1.75, 17.15], [0.07, 3.58, 18.0], [3.57, 3.62, 18.58], [1.33, 5.63, 18.73], [5.71, 1.51, 18.45], [1.49, 1.45, 18.48], [5.74, 5.69, 18.6], [3.41, 1.23, 20.24], [5.57, 3.6, 19.51], [1.95, 7.13, 19.77], [0.68, 4.19, 33.19], [2.51, 2.36, 33.19], [1.59, 6.9, 32.58], [2.51, 4.19, 31.36], [0.67, 2.35, 31.37], [7.04, 5.09, 30.48], [4.33, 4.16, 29.47], [2.49, 6.01, 29.47], [1.59, 3.28, 28.52], [6.13, 4.18, 27.52], [0.68, 6.0, 27.52], [3.41, 5.09, 26.55], [0.67, 4.17, 25.57], [2.51, 2.37, 25.63], [1.62, 6.93, 24.61], [2.51, 4.13, 23.68], [0.74, 2.29, 23.68], [7.09, 5.11, 22.66], [4.38, 4.23, 21.89], [2.52, 5.92, 21.79], [1.72, 3.37, 19.64], [4.31, 0.56, 33.19], [6.14, 5.99, 33.19], [5.22, 3.27, 32.58], [6.14, 0.56, 31.36], [4.3, 5.98, 31.37], [3.41, 1.46, 30.48], [0.7, 0.54, 29.47], [6.12, 2.38, 29.47], [5.22, 6.9, 28.52], [2.5, 0.56, 27.52], [4.31, 2.37, 27.52], [7.04, 1.46, 26.55], [4.31, 0.55, 25.62], [6.14, 6.01, 25.55], [5.2, 3.25, 24.61], [6.05, 0.58, 23.61], [4.28, 6.06, 23.66], [3.33, 1.49, 22.42], [0.61, 0.47, 21.72], [6.26, 2.47, 21.82], [5.33, 0.06, 20.03]], "relaxed_positions_A": [[3.63, 1.24, 7.13], [7.26, 5.7, 7.35], [0.0, 3.84, 7.72], [3.63, 3.27, 7.62], [1.57, 5.96, 8.19], [5.62, 1.46, 8.16], [1.64, 1.47, 8.16], [5.68, 5.96, 8.18], [3.63, 0.12, 8.94], [1.82, 3.44, 9.08], [5.44, 3.44, 9.07], [5.44, 0.01, 9.59], [1.82, 0.02, 9.59], [0.0, 7.24, 10.34], [0.0, 3.59, 10.52], [2.11, 1.55, 10.78], [5.12, 5.89, 10.88], [2.14, 5.89, 10.88], [5.15, 1.55, 10.78], [3.63, 3.64, 11.44], [0.0, 5.42, 11.96], [0.0, 1.89, 12.0], [3.63, 1.87, 12.05], [3.63, 5.42, 12.04], [3.63, 0.0, 12.85], [0.0, 0.0, 13.32], [5.11, 2.15, 13.32], [2.15, 5.11, 13.32], [5.11, 5.11, 13.32], [2.15, 2.15, 13.32], [0.0, 3.63, 13.79], [5.39, 7.27, 14.48], [1.79, 7.2, 14.57], [1.79, 3.63, 14.59], [5.48, 3.62, 14.61], [3.64, 3.63, 15.48], [3.63, 7.26, 15.91], [5.74, 5.09, 15.94], [1.5, 2.12, 15.89], [5.89, 2.2, 15.85], [1.48, 5.12, 15.91], [0.03, 7.23, 16.37], [3.47, 1.89, 17.07], [3.69, 5.34, 17.02], [-0.01, 5.46, 17.2], [7.24, 1.75, 17.15], [0.02, 3.59, 18.0], [3.45, 3.63, 18.57], [1.27, 5.68, 18.74], [5.74, 1.5, 18.44], [1.54, 1.46, 18.47], [5.69, 5.65, 18.57], [3.55, 1.09, 20.23], [5.49, 3.57, 19.54], [1.97, 7.08, 19.8], [0.76, 4.19, 33.19], [2.59, 2.37, 33.18], [1.67, 6.91, 32.58], [2.59, 4.2, 31.35], [0.75, 2.36, 31.37], [7.12, 5.09, 30.48], [4.41, 4.17, 29.47], [2.57, 6.01, 29.46], [1.67, 3.28, 28.52], [6.21, 4.19, 27.52], [0.76, 6.0, 27.52], [3.49, 5.1, 26.55], [0.74, 4.18, 25.57], [2.57, 2.37, 25.63], [1.7, 6.95, 24.6], [2.58, 4.15, 23.7], [0.81, 2.3, 23.68], [7.14, 5.11, 22.68], [4.42, 4.2, 21.88], [2.53, 5.96, 21.87], [1.61, 3.43, 19.61], [4.39, 0.56, 33.19], [6.22, 6.0, 33.18], [5.3, 3.28, 32.58], [6.22, 0.57, 31.35], [4.38, 5.99, 31.37], [3.49, 1.46, 30.48], [0.78, 0.54, 29.47], [6.2, 2.38, 29.46], [5.3, 6.91, 28.52], [2.58, 0.56, 27.52], [4.39, 2.37, 27.52], [7.12, 1.47, 26.55], [4.36, 0.55, 25.59], [6.22, 6.04, 25.58], [5.26, 3.25, 24.63], [6.11, 0.62, 23.62], [4.38, 6.0, 23.7], [3.44, 1.49, 22.35], [0.65, 0.47, 21.74], [6.36, 2.53, 21.81], [5.51, 0.04, 19.98]], "largest_force_eV_per_A": 0.061}, "notes_on_the_results": {"warnings": ["The joined cell has rearranged, moving an atom of O in Bi₂Ru₂O₇ by 1.7 Å, and another search could end elsewhere.", "Alone, the slab of Bi₂Ru₂O₇ has rearranged, moving an atom of O by 2.1 Å. Its bare levels are that slab's, and the work is measured against it."]}, "run_times": ["structure search with the learned potential PET-MAD and D3 (97 atoms): 306 s on 16 vCPUs (Intel Xeon).", "r²SCAN+rVV10 relaxation of a slab in our DFT code, 5 runs (42 to 97 atoms): 34 to 247 s each on 16 vCPUs (AMD EPYC, Intel Xeon).", "r²SCAN+rVV10 single point of a slab in our DFT code, 5 runs (42 to 97 atoms): 73 to 437 s each on 16 vCPUs (AMD EPYC)."]}